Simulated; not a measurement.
{"formula": "Ca3Au2Zn2As4", "space_group": "P-3m1", "property": "plasma frequency and Fermi velocity", "method": {"name": "r²SCAN", "program": "The DFT code and BoltzTraP2 26.3.1", "known_error": "In our tests on 28 metals, its plasma frequencies missed the measured ones by 13% in the median and were mostly too high, most of all in the magnets Fe and FeSn, at 1.7 and 2.6 times the measured."}, "caution": "Some of these results are doubtful; see the notes after them.", "structure": {"cell": {"a": 4.332, "c": 14.865}, "sites": [["Ca", "1a", 0, 0, 0], ["Ca", "2c", 0, 0, 0.2714], ["Au", "2d", "1/3", "2/3", 0.1365], ["Zn", "2d", "1/3", "2/3", 0.5621], ["As", "2d", "1/3", "2/3", 0.3901], ["As", "2d", "1/3", "2/3", 0.8646]], "relaxed_in": "r²SCAN", "starting_structure": "a calculated one, made by putting other elements into a structure from the Materials Project or the Crystallography Open Database and relaxing it with the learned potential PET-OMat"}, "values": {"plasma_frequency_eV": null, "rms_fermi_velocity_1e5_m_per_s": null, "resistivity_times_mean_free_path_1e-16_ohm_m2": null}, "ground_state": {"method": "r²SCAN", "program": "dft", "energy_above_hull_meV_per_atom": 22, "magnetic_order": "none"}, "notes_on_the_results": {"notes": ["The sums over the Fermi surface are at 300 K, without spin–orbit coupling. The plasma frequency is Drude's, unscreened. All electrons are taken to have one mean free path λ, which isn't calculated. Correlations that make electrons heavier are left out. The figures below failed a check, so they are only a guide, and aren't given as values.", "The plasma frequency is 1.38 eV in the ab plane and 0.07 along c, with a root mean square of 1.13. The root-mean-square velocity is 6.04 × 10⁵ m/s. On their own k-mesh, these sums have 0.029 states per eV and atom at the Fermi level.", "The resistivity times λ is 173 × 10⁻¹⁶ Ω m² in the ab plane and 40000 along c, with a harmonic mean of 260. A product of over 999 isn't given as a value, since it is only rough, and the k-mesh's noise can make it far too low.", "A plasma frequency under 0.2 eV may be mostly the k-mesh's noise.", "These figures fail our check of the slopes at some points, where the interpolated ones are about 10% too shallow.", "The remaining notes are on the crystal's structure and ground state.", "The ground state's bands, in r²SCAN, touch or overlap only slightly, and that functional can close a real gap."]}, "run_times": {"this_property": ["r²SCAN single point with band energies, 26 runs (11 atoms, 225 k-points): from 11 s (bands at 54 k-points) to 73 s (bands at 1,561 k-points) on 16 vCPUs (AMD EPYC), summing to 18 min.", "BoltzTraP2, band interpolation and Boltzmann transport, 5 runs (11 atoms, 7 bands): from 3 s (54 irreducible k-points) to 27 s (1,975 irreducible k-points) on 4 vCPUs (AMD EPYC), summing to 45 s.", "BoltzTraP2, band interpolation and Boltzmann transport, 2 runs (11 atoms, 7 bands): 2.1 min (5,079 irreducible k-points) and 20 min (15,609 irreducible k-points) on 32 vCPUs (AMD EPYC).", "Together these used 17 vCPU-hours."]}}